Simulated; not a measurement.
{"formula": "Pd3Zn4", "space_group": "Immm", "property": "orbital make-up of the electronic states", "method": {"name": "r²SCAN, with Löwdin's projections of the states", "program": "our DFT code", "known_error": "In our tests on 61 crystals, our DFT code and VASP agreed within 0.05 eV on a centre and 1 point on a share nine times in ten, but another choice of orbitals often changes a share by 10 to 60% of itself, and typically moves a centre by 0.1 eV, or by 0.3 for an early metal's d and 0.7 for a metal's p."}, "notes": ["Our DFT code projects the states on free atoms' orbitals, made orthogonal by Löwdin's method, and our own script averages over energy, so counts and shares are approximate.", "A shell's centre is the mean energy of the middle 80% of its filled states, over all its element's atoms, and its marks are the means around their 10% and 90% points. Its count includes its share of the bonds, so a formally empty shell has one too.", "In our tests against measurement (in arXiv:1505.05245 and arXiv:2007.11150), r²SCAN put the d states of Zn and Cd 1.6 to 3.2 eV too high.", "Energies are from the Fermi level, and states are counted down to −12 eV, or −17 for Zn 3d. A shell may have gaps between its marks, so its centre is a mean and needn't be a level. Weight in a distant band can pull a mark far out, and the centre too.", "Densities of states are of both spins, and are converged to about 5%, except beside narrow peaks and in dips. Those at the Fermi level are averaged over about 0.1 eV, so beside a steep edge they take in its tail."], "caution": "Some of these results are doubtful; see the notes after them.", "structure": {"cell": {"a": 2.901, "b": 3.314, "c": 20.261}, "sites": [["Pd", "2a", 0, 0, 0], ["Pd", "4i", 0, 0, 0.1444], ["Zn", "4i", 0, 0, 0.2851], ["Zn", "4i", 0, 0, 0.4281]], "relaxed_in": "r²SCAN", "starting_structure": "a calculated one from the Alexandria database"}, "values": {"filled_shells": {"Pd 4d": {"electrons_per_atom": 9.6, "centre_eV": -3.31, "lower_mark_eV": -5.5, "upper_mark_eV": -2.0}, "Zn 3d": {"electrons_per_atom": 10.0, "centre_eV": -7.55, "lower_mark_eV": -8.1, "upper_mark_eV": -6.8}}, "states_at_the_fermi_level_per_eV_per_atom": 0.23, "mean_states_per_eV_per_atom_in_ranges_from_the_fermi_level": {"−1.5 to 0 eV": 0.29, "−0.3 to 0 eV": 0.26, "0 to 0.3 eV": 0.23, "0 to 1.5 eV": 0.27}, "shares_at_the_fermi_level_percent": {"Pd 4d": 26, "Zn 3d": 1, "the rest": 72}, "states_at_the_fermi_level_per_eV_per_atom_of_its_element": {"Pd 4d": 0.14, "Zn 3d": 0.006}}, "ground_state": {"method": "r²SCAN", "program": "our DFT code", "energy_above_hull_meV_per_atom": 15, "magnetic_order": "none"}, "notes_on_the_results": {"notes": ["Within 1.5 eV of the Fermi level the density of states, per eV and atom and averaged over about 0.1 eV, is highest (0.40) at the lower end of that range. Within 1.5 eV of the Fermi level it is lowest (0.23) at +0.20 eV.", "The rest of the states lies in shells that aren't named, such as most elements' outer s, or in no orbital, as between the atoms. At the Fermi level it is so large that the named shells are a poor description. Most metals' empty p shells aren't projected on, so their neighbours' counts and shares take in part of that weight."]}, "run_times": {"this_property": ["Our DFT code, r²SCAN single point with density of states (7 atoms, 12×12×12 k-mesh, 23×23×23 k-mesh for the density of states): 50 s on 16 vCPUs (AMD EPYC)."]}}